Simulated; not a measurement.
{"formula": "EuTe", "space_group": "Pm-3m", "property": "Bader charges", "method": {"name": "r²SCAN+rVV10, with Bader's analysis of the density", "program": "our DFT code", "known_error": "In our tests on over 100 crystals, our DFT code's and VASP's mean charges of an element differed by 0.01 e in the median, and by about 0.3 e at most, in perchlorates, where our DFT code's match a calculation with all the electrons."}, "notes": ["A Bader charge is not an oxidation state: in a salt it's usually smaller, and in an alloy it also counts how the atoms share the space.", "Our own script averages the atoms' charges, and gives any maximum of the density on a bond between two like atoms of a non-metal or metalloid to those atoms.", "Electrons between the atoms, as in an electride, count as an atom's unless the density has a maximum there.", "The values leave out spin–orbit coupling.", "The remaining notes are on the crystal's structure and ground state.", "A real form can lie above another if it is made at high pressure or temperature. DFT can also misrank two forms, as r²SCAN puts rutile above anatase, and hcp Co above bcc.", "r²SCAN can make the volume of a compound of divalent Eu 5% too small."], "caution": "The crystal's structure or ground state is in some doubt; see the notes after the results.", "values": {"mean_charges_e": {"Eu": 1.36, "Te": -1.36}, "mean_basin_volumes_Å3": {"Eu": 22.0, "Te": 40.5}}, "structure": {"cell": {"a": 3.968}, "sites": [["Eu", "1a", 0, 0, 0], ["Te", "1b", 0.5, 0.5, 0.5]], "relaxed_in": "r²SCAN+rVV10", "starting_structure": "a calculated one from the Materials Project"}, "ground_state": {"method": "r²SCAN+rVV10", "program": "our DFT code", "energy_above_hull_meV_per_atom": 254, "magnetic_order": "ferromagnetic"}, "notes_on_the_results": {"notes": ["The remaining notes are on the crystal's structure and ground state.", "The crystal lies 254 meV per atom above another structure of this formula, a measured one (COD 1010578) in space group Fm-3m.", "r²SCAN puts europium's filled 4f states too high, which often closes a gap, and then makes its magnetic order unreliable. In that functional the crystal's electrons nearly fill whole bands, so the real one may well be a semiconductor.", "Spin–orbit coupling takes the ground state's density of states at the Fermi level from 0.23 to 0.52 per eV per atom. So large a change may come from a sharp peak, and is then unreliable.", "r²SCAN+rVV10 can choose the wrong magnetic order in a metal."]}, "run_times": {"this_property": ["Our DFT code, r²SCAN+rVV10 single point with Bader charges (2 atoms, 3,456 k-points, spin-polarised): 16 s on 4 vCPUs (AMD EPYC)."]}}